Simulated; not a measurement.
{"formula": "La5MgSn3", "space_group": "P6_3/mcm", "property": "Bader charges", "method": {"name": "r²SCAN, with Bader's analysis of the density", "program": "our DFT code", "known_error": "In our tests on over 100 crystals, our DFT code's and VASP's mean charges of an element differed by 0.01 e in the median, and by about 0.3 e at most, in perchlorates, where our DFT code's match a calculation with all the electrons."}, "notes": ["Sites are numbered by element in the order of the structure's list, and are given only where an element's atoms differ by 0.05 e or more.", "A Bader charge is not an oxidation state: in a salt it's usually smaller, and in an alloy it also counts how the atoms share the space.", "Our own script averages the atoms' charges, and gives any maximum of the density on a bond between two like atoms of a non-metal or metalloid to those atoms.", "Electrons between the atoms, as in an electride, count as an atom's unless the density has a maximum there.", "The values leave out spin–orbit coupling.", "The remaining notes are on the crystal's structure and ground state.", "r²SCAN can give a metal moments that are too large, or that the real one lacks, and can choose the wrong order."], "values": {"mean_charges_e": {"La": 1.09, "Mg": 0.03, "Sn": -1.83}, "charges_of_unlike_sites_e": {"La1": 0.96, "La2": 1.19}, "mean_basin_volumes_Å3": {"La": 27.2, "Mg": 24.5, "Sn": 42.3}}, "structure": {"cell": {"a": 9.832, "c": 6.861}, "sites": [["La", "4d", "1/3", "2/3", 0], ["La", "6g", 0.2986, 0, 0.25], ["Mg", "2b", 0, 0, 0], ["Sn", "6g", 0.6395, 0, 0.25]], "relaxed_in": "r²SCAN", "starting_structure": "a calculated one from the Alexandria database"}, "ground_state": {"method": "r²SCAN", "program": "our DFT code", "energy_above_hull_meV_per_atom": 35, "magnetic_order": "ferromagnetic"}, "run_times": {"this_property": ["Our DFT code, r²SCAN single point with Bader charges (18 atoms, 175 k-points, spin-polarised): 52 s on 16 vCPUs (AMD EPYC)."]}}